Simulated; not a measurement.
{"formula": "Ba2Au5Ga3", "space_group": "P-4m2", "property": "Mössbauer parameters", "of": {"nucleus": "197Au"}, "method": {"name": "r²SCAN", "program": "dft", "known_error": "Those of linear gold(I) were 11 to 38% too small, and those of square-planar gold(III) up to 1.9 mm/s off, most of all where the measured one is near zero."}, "notes": ["Spin–orbit coupling is left out, which can move the gradients at and beside Au. In our tests it moved some heavy elements' by next to nothing, and Bi's in Bi₂Se₃ by over half.", "The line was fitted to shifts from −1.47 to +2.45 mm/s, so one outside that range may be further off."], "caution": "Some of these results are doubtful; see the notes after them.", "values": {"sites": {"Au1": {"isomer_shift_mm_per_s": null, "quadrupole_splitting_mm_per_s": 1.32, "Vzz_1e21_V_per_m2": 12.4, "asymmetry": 0, "Vzz_axis": "along c"}, "Au2": {"isomer_shift_mm_per_s": null, "quadrupole_splitting_mm_per_s": 1.07, "Vzz_1e21_V_per_m2": 10.1, "asymmetry": 0, "Vzz_axis": "along c"}, "Au3": {"isomer_shift_mm_per_s": null, "quadrupole_splitting_mm_per_s": null}, "Au4": {"isomer_shift_mm_per_s": null, "quadrupole_splitting_mm_per_s": -2.24, "Vzz_1e21_V_per_m2": -21.1, "asymmetry": 0.07, "Vzz_axis": "along c (towards a neighbouring Ga)"}}}, "structure": {"cell": {"a": 4.585, "c": 11.082}, "sites": [["Ba", "2g", 0, 0.5, 0.2413], ["Au", "1a", 0, 0, 0], ["Au", "1b", 0.5, 0.5, 0], ["Au", "1c", 0.5, 0.5, 0.5], ["Au", "2g", 0, 0.5, 0.8484], ["Ga", "1d", 0, 0, 0.5], ["Ga", "2g", 0, 0.5, 0.6191]], "relaxed_in": "r²SCAN", "starting_structure": "a calculated one from the Alexandria database"}, "ground_state": {"method": "r²SCAN", "program": "dft", "energy_above_hull_meV_per_atom": 53, "magnetic_order": "none"}, "notes_on_the_results": {"notes": ["The parameters are for atoms at rest. Velocities are for the γ ray of 77.3 keV. The splitting has the sign of eQVzz, for the ground level's tabulated quadrupole moment Q of +547 mb (Stone, IAEA, INDC(NDS)-0833, 2021). A site's number counts its element's sites in the structure's order.", "At Au1 the isomer shift comes out as +3.29 mm/s.", "At Au2 the isomer shift comes out as +3.30 mm/s.", "At Au3 the isomer shift comes out as +3.70 mm/s.", "At Au3 the calculation gives a quadrupole splitting of −0.05 mm/s, from Vzz = −0.48 along c and η = 0 (a coarser mesh of k-points changes it by 0.06 mm/s), with Vzz in 10²¹ V/m². The mesh changes the quadrupole splitting by more than its size, so it isn't given as a value.", "At Au4 the isomer shift comes out as +4.46 mm/s.", "By Löwdin's projections in the DFT code, Au1's d orbitals hold 9.77 electrons, and dxy + dx²−y² − (dxz + dyz)/2 − dz² is +0.01, with z along the axis of Vzz; Au2's d orbitals hold 9.76 electrons, and dxy + dx²−y² − (dxz + dyz)/2 − dz² is +0.01, with z along the axis of Vzz; Au4's d orbitals hold 9.69 electrons, and dxy + dx²−y² − (dxz + dyz)/2 − dz² is +0.04, with z along the axis of Vzz. These counts move charge from anions to cations, so they compare only between sites with like neighbours, and to about 0.03 electron. A positive imbalance makes Vzz more positive, but uneven p orbitals, which aren't counted, often outweigh it.", "The isomer shift is against a source in Pt, from the density at the nucleus by a straight line that is fitted to the measured shifts of 12 sites. It misses those by nearly a fifth of their range, so the shift isn't given as a value.", "The remaining notes are on the crystal's structure and ground state.", "Another structure of this formula, one from Alexandria in space group Ibam, lies 40 meV per atom below the crystal."]}, "run_times": {"this_property": ["r²SCAN single point with electric field gradients (10 atoms, 1,620 k-points): 2.3 min on 4 vCPUs (Intel Xeon).", "r²SCAN single point with electric field gradients on a coarser k-mesh as a check (10 atoms, 784 k-points): 83 s on 4 vCPUs (Intel Xeon).", "r²SCAN single point (10 atoms, 384 k-points): 70 s on 4 vCPUs (Intel Xeon).", "Together these used 19 vCPU-minutes."]}}